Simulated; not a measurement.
{"formula": "HfTa2B4", "space_group": "Immm", "property": "orbital make-up of the electronic states", "method": {"name": "r²SCAN, with Löwdin's projections of the states", "program": "our DFT code", "known_error": "In our tests on 61 crystals, our DFT code and VASP agreed within 0.05 eV on a centre and 1 point on a share nine times in ten, but another choice of orbitals often changes a share by 10 to 60% of itself, and typically moves a centre by 0.1 eV, or by 0.3 for an early metal's d and 0.7 for a metal's p."}, "notes": ["Our DFT code projects the states on free atoms' orbitals, made orthogonal by Löwdin's method, and our own script averages over energy, so counts and shares are approximate.", "A shell's centre is the mean energy of the middle 80% of its filled states, over all its element's atoms, and its marks are the means around their 10% and 90% points. Its count includes its share of the bonds, so a formally empty shell has one too.", "Energies are from the Fermi level, and states are counted down to −17 eV. A shell may have gaps between its marks, so its centre is a mean and needn't be a level. Weight in a distant band can pull a mark far out, and the centre too.", "Densities of states are of both spins, and are converged to about 5%, except beside narrow peaks and in dips. Those at the Fermi level are averaged over about 0.1 eV, so beside a steep edge they take in its tail.", "The rest of the states lies in shells that aren't named, such as most elements' outer s, or in no orbital, as between the atoms. Most metals' empty p shells aren't projected on, so their neighbours' counts and shares take in part of that weight.", "These states are calculated without spin–orbit coupling, which would split Hf 5d and Ta 5d."], "structure": {"cell": {"a": 3.151, "b": 3.346, "c": 14.114}, "sites": [["Hf", "2a", 0, 0, 0], ["Ta", "4j", 0.5, 0, 0.1862], ["B", "4i", 0, 0, 0.4351], ["B", "4j", 0.5, 0, 0.3657]], "relaxed_in": "r²SCAN", "starting_structure": "a calculated one, made by putting other elements into a structure from the Materials Project or the Crystallography Open Database and relaxing it with the learned potential PET-OMat"}, "values": {"filled_shells": {"Hf 5d": {"electrons_per_atom": 3.1, "centre_eV": -4.39, "lower_mark_eV": -10.2, "upper_mark_eV": -1.3}, "Ta 5d": {"electrons_per_atom": 3.9, "centre_eV": -3.48, "lower_mark_eV": -7.7, "upper_mark_eV": -1.1}, "B 2p": {"electrons_per_atom": 2.5, "centre_eV": -5.09, "lower_mark_eV": -9.6, "upper_mark_eV": -2.6}}, "states_at_the_fermi_level_per_eV_per_atom": 0.13, "mean_states_per_eV_per_atom_in_ranges_from_the_fermi_level": {"−1.5 to 0 eV": 0.17, "−0.3 to 0 eV": 0.13, "0 to 0.3 eV": 0.16, "0 to 1.5 eV": 0.25}, "shares_at_the_fermi_level_percent": {"Ta 5d": 63, "B 2p": 20, "Hf 5d": 13, "the rest": 4}, "states_at_the_fermi_level_per_eV_per_atom_of_its_element": {"Hf 5d": 0.12, "Ta 5d": 0.29, "B 2p": 0.047}}, "ground_state": {"method": "r²SCAN", "program": "our DFT code", "energy_above_hull_meV_per_atom": 17, "magnetic_order": "none"}, "notes_on_the_results": {"notes": ["Within 1.5 eV of the Fermi level the density of states, per eV and atom and averaged over about 0.1 eV, is highest (0.33) at +0.95 eV. Within 1.5 eV of the Fermi level it is lowest (0.12) at −0.05 eV."]}, "run_times": {"this_property": ["Our DFT code, r²SCAN single point with density of states (7 atoms, 12×12×12 k-mesh, 21×21×21 k-mesh for the density of states): 25 s on 16 vCPUs (AMD EPYC)."]}}